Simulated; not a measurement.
{"formula": "Sr4Al6O12Te", "space_group": "I-43m", "property": "piezoelectric response", "method": {"name": "r²SCAN, from the Berry phases and stresses of strained cells, the Born charges and the vibrations at Γ, at 0 K", "program": "dft", "known_error": "In our tests of r²SCAN on three crystals like wurtzite, d₃₃ was 2 to 20% from the measured one, and a soft crystal's coefficients, or those whose electrons' and atoms' parts largely cancel, can be much further off."}, "notes": ["The coefficients are the independent ones of one domain, in Voigt's notation, with x along a and y in the plane of a and b. e is for a held strain, and d for a free crystal.", "The values leave out spin–orbit coupling.", "The remaining notes are on the crystal's structure and ground state.", "The gap in r²SCAN is typically 20 to 30% too narrow, by our tests.", "With spin–orbit coupling a gap in r²SCAN is usually too narrow, so it needn't be nearer the real one than the gap without."], "values": {"largest_longitudinal_e_C_per_m2": 0.28, "largest_longitudinal_d_pC_per_N": 2.8, "largest_shear_d_pC_per_N": 4.9, "size_of_hydrostatic_d_pC_per_N": 0.0, "largest_longitudinal_g_mV_m_per_N": 36.1, "largest_thickness_coupling_k2_percent": 0.7, "largest_shear_thickness_coupling_k2_percent": 1.5, "largest_clamped_film_e31f_C_per_m2": 0.24, "largest_harvesting_figure_GPa": 0.8, "e_C_per_m2": {"e14": 0.24}, "d_pC_per_N": {"d14": 4.9}, "elastic_constants_GPa": {"C11": 123, "C12": 70.2, "C44": 49.6}}, "structure": {"cell": {"a": 9.393}, "sites": [["Sr", "8c", 0.2075, 0.2075, 0.2075], ["Al", "12d", 0.25, 0.5, 0], ["O", "24g", 0.1563, 0.1563, 0.465], ["Te", "2a", 0, 0, 0]], "relaxed_in": "r²SCAN", "starting_structure": "a calculated one from the Materials Project"}, "ground_state": {"method": "r²SCAN", "program": "dft", "energy_above_hull_meV_per_atom": 0, "magnetic_order": "none"}, "notes_on_the_results": {"notes": ["The longitudinal e is largest in size along [111], at +0.28 C/m². Of that, +0.01 comes from the electrons with the atoms held, and +0.27 from the atoms' shifts, to which the vibration at 92 cm⁻¹ (63% O, 14% Al, 12% Sr and 11% Te, by kinetic energy) gives +0.19.", "A plate's most nearly longitudinal thickness vibration has a coupling k² of up to 0.7%, with the plate's normal along [111]. Along it, the static permittivity with the cell held is 8.7, and the stiffness against stretching is 154 GPa. A shear thickness vibration's k² is up to 1.5%, with the normal along [110].", "In a film that its substrate holds in the plane, the transverse coefficient e₃₁,f, which is the charge on its faces for a stretch in the plane, is up to 0.24 C/m² in size, with the film's normal along [001]. The harvesting figure e₃₁,f²/ε is up to 0.8 GPa, with the normal along [001], where the film's relative permittivity is 8.7.", "In size, the largest longitudinal d is 2.8 pC/N, along [111]. The largest voltage coefficient g of a plate with electrodes on its faces, which is d over the free crystal's permittivity, both along its normal, is 36.1 mV m/N, along [111]. The largest shear coefficient of any cut is 4.9 pC/N in size, with the field along [001], and the shear in the plane normal to the field. The crystal isn't polar, so an equal pressure on all sides gives no polarisation."]}, "run_times": {"this_property": ["r²SCAN DFPT Γ-point phonons, permittivity and Born charges with their ground state (23 atoms, 3×3×3 k-mesh, 4×4×4 k-mesh for the field's response in a reduced basis): 2.5 min on 16 vCPUs (AMD EPYC).", "r²SCAN single point with Berry-phase polarisation, 3 runs (23 atoms, 3×3×3 k-mesh): 38 to 56 s each on 4 vCPUs (AMD EPYC), summing to 2.5 min.", "Together these used 51 vCPU-minutes."]}}